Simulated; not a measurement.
{"material": "amorphous Zr₅₄La₂₇Ti₁₉ oxide", "nominal_atomic_percent": {"La": 9.42, "O": 65.1, "Ti": 6.63, "Zr": 18.85}, "how_its_cells_were_made": "The learned potential PET-MAD-S 1.6 cooled 6 melts of about 101 atoms (starting temperature 3900 to 4200 K) at 86 to 93 K/ps, with its pressure corrected to DFT's, to 45% of their starting temperature, and then to 300 K in a few ps. VASP, in r²SCAN+rVV10 without spin, then relaxed each glass's atoms and volume at 0 K. Springs kept the hot anions from pairing. So fast a quench leaves more disorder than a real glass has, and the composition may really crystallise or unmix.", "cell": "Number 3 of 6. One cell's values scatter about the glass's.", "atoms_in_the_cell": {"La": 8, "O": 64, "Ti": 7, "Zr": 19}, "structure": {"method": "A learned potential's quench, last relaxed in r²SCAN+rVV10 by our DFT code.", "cubic_cell_side_angstrom": 10.891, "positions_angstrom": {"La": [[9.82, 9.59, 5.12], [3.43, 9.83, 4.28], [1.64, 6.2, 5.12], [4.4, 6.64, 7.44], [0.88, 4.33, 8.16], [8.29, 9.98, 10.1], [4.88, 4.07, 10.66], [9.36, 6.63, 2.56]], "O": [[7.95, 8.01, 4.16], [9.43, 0.63, 8.71], [4.95, 6.28, 0.78], [5.03, 8.77, 8.41], [8.15, 6.05, 6.74], [0.35, 3.44, 5.68], [4.64, 6.03, 4.73], [4.85, 2.29, 1.29], [2.77, 7.55, 3.13], [9.08, 3.31, 4.03], [7.39, 3.53, 9.8], [7.17, 0.38, 0.88], [7.01, 0.11, 8.3], [2.91, 8.12, 6.09], [10.6, 3.31, 10.2], [4.61, 2.79, 8.57], [5.24, 4.27, 2.75], [1.55, 10.37, 5.79], [10.05, 0.88, 6.08], [5.78, 4.74, 6.84], [5.06, 10.51, 5.81], [5.77, 7.49, 3.05], [8.58, 10.24, 3.12], [0.97, 1.91, 8.16], [10.0, 0.4, 0.59], [8.68, 3.37, 7.15], [10.7, 4.57, 1.57], [2.39, 7.83, 8.81], [5.33, 9.07, 0.27], [1.71, 2.78, 1.74], [9.07, 5.54, 9.2], [6.4, 2.12, 6.34], [0.17, 7.86, 3.74], [8.21, 3.02, 1.46], [3.34, 0.58, 2.34], [10.56, 1.57, 2.78], [7.01, 1.72, 3.45], [0.12, 7.47, 1.11], [2.9, 5.01, 1.23], [1.83, 1.88, 4.1], [2.25, 8.66, 0.43], [1.65, 0.77, 10.66], [1.07, 5.74, 10.12], [2.55, 10.38, 8.4], [7.58, 10.88, 5.65], [1.24, 9.98, 2.87], [7.71, 7.89, 9.35], [7.75, 5.69, 0.97], [4.23, 0.36, 10.22], [3.03, 1.76, 6.85], [0.19, 8.35, 6.89], [4.56, 2.22, 4.62], [6.02, 7.75, 6.13], [7.62, 5.34, 4.22], [10.67, 5.84, 6.83], [2.94, 4.75, 6.91], [5.65, 10.26, 3.1], [8.48, 8.87, 7.01], [2.47, 3.37, 10.01], [5.93, 5.86, 9.29], [7.81, 8.37, 1.31], [2.48, 4.48, 3.69], [10.49, 8.32, 9.48], [10.59, 5.36, 4.13]], "Ti": [[6.36, 6.73, 4.69], [1.81, 9.08, 7.19], [1.03, 7.59, 10.27], [7.12, 9.05, 2.87], [6.09, 0.97, 4.97], [1.46, 4.3, 0.49], [1.27, 8.26, 2.3]], "Zr": [[9.31, 4.67, 5.62], [7.32, 4.76, 8.16], [8.9, 4.33, 10.84], [5.17, 0.29, 1.17], [10.81, 1.39, 9.84], [8.68, 1.07, 2.14], [4.45, 3.22, 6.59], [7.21, 3.67, 3.06], [6.54, 7.24, 0.02], [1.13, 1.52, 6.01], [6.45, 9.53, 7.07], [9.4, 7.33, 7.92], [0.35, 3.44, 3.44], [3.7, 9.28, 9.83], [3.55, 2.78, 2.96], [4.17, 6.06, 2.65], [1.29, 0.76, 1.78], [3.01, 1.52, 8.95], [8.31, 1.3, 7.12]]}}, "density": {"method": "The volume that VASP's r²SCAN+rVV10 gave after the learned potential's quench.", "known_error": "It was 4% from the measured density (root mean square) in 45 oxide glasses and dense films.", "g_per_cm3": 5.4}, "thermal_conductivity": {"method": "Calculated by the harmonic theory of Allen and Feldman, in r²SCAN+rVV10 without spin, by our plane-wave PAW DFT code. That relaxed the cell's atoms again at its volume, to 0.003 eV/Å, and found its force constants by perturbation theory, at 500 eV and Γ. They were interpolated to 4×4×4 wavevectors, with the long-ranged forces of the Born charges. A mode's diffusivity sums its couplings to the others by the heat flux, and we gave that sum's delta function a Gaussian's standard deviation of 1.1 meV, which is four spacings of the lower half of the modes. The modes have Bose–Einstein statistics, and the structure is frozen at every temperature. Anharmonicity, the long free paths of sound waves, any electrons' heat and a film's interfaces are left out.", "known_error": "It usually reads low, and it failed its check on films. For about 55 bulk oxide glasses at room temperature, it gave a median 0.8 of the measured value, and 0.65 to 1.1 for eight in ten. About a quarter of those were measured as diffusivities, which we multiplied by our own heat capacities. For 19 oxide and nitride films the median was 0.8 too, but that range was 0.5 to 1.6, and it predicted the changes between one laboratory's films no better than assuming none. In–Zn and In–Ga–Zn oxides read 0.45 to 0.75, and no oxide of Hf or Zr could be checked. Other temperatures are nearly unchecked, and the cold values can be much lower still, as Si₃N₄'s was at 100 K.", "at_300_k_w_per_m_k": 0.937, "along_x_y_and_z_at_300_k_w_per_m_k": [0.902, 0.96, 0.948], "by_temperature_w_per_m_k": {"100 K": 0.448, "150 K": 0.639, "200 K": 0.776, "250 K": 0.871, "300 K": 0.937, "400 K": 1.02, "500 K": 1.06, "600 K": 1.09}}, "dielectric_response": {"method": "Perturbation theory in r²SCAN+rVV10 by our DFT code, on a shifted 2×2×2 mesh, with the ions' part from the harmonic modes at Γ. One soft mode can dominate that part in a cell.", "known_error": "These weren't themselves checked against measurements. In 356 oxide cells both constants were a median 2% above those of a method in VASP, whose static constant erred by about 25% against measured oxides. That one was 1.6 to 1.8 times too high for five of nine films with much La or Zr, and only 0.4 to 0.6 of the four highest measured constants, those of Nb₂O₅, SrTa₂O₆, LaLuO₃ and a bismuth borate.", "electronic_dielectric_constant": 4.66, "static_dielectric_constant": 25.8, "mean_born_charges_e": {"La": 4.29, "O": -2.6, "Ti": 4.7, "Zr": 5.24}}, "run_times": ["r²SCAN+rVV10 relaxation, perturbation theory with a field and Allen–Feldman sums in our DFT code (98 atoms): 525 s on 16 vCPUs (AMD EPYC)."]}